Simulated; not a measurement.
{"material": "amorphous B₅₃C₂₆H₁₆Si₅ at 2.004 g/cm³", "nominal_atomic_percent": {"B": 53.0, "C": 26.0, "H": 16.0, "Si": 5.0}, "how_its_cells_were_made": "Learned potentials (NEPs) cooled 6 melts of about 114 atoms (starting temperature 3000 to 3300 K) at 6.6 to 120 K/ps, at the stated density. Of several coolings of each, the amorphous one of lowest energy was annealed by the learned potential PET-MAD. The amorphous ones were 6 from NEP89. VASP, in r²SCAN+rVV10 without spin, then relaxed each glass's atoms at 0 K. Springs hindered gas molecules from forming while it was hot. The density is an input. So fast a quench leaves far more dangling bonds than a real film has, and the composition may really crystallise or unmix.", "cells": 6, "density": {"method": "It's an input.", "g_per_cm3": 2.0}, "pressure": {"method": "The static pressure at that density, in r²SCAN+rVV10 by our DFT code.", "known_error": "It was within 1.5 GPa of VASP's in 19 films. It depends on the quench, and isn't a prediction of a deposited film's stress.", "gpa": -3.5}, "thermal_conductivity": {"method": "Calculated by the harmonic theory of Allen and Feldman, in r²SCAN+rVV10 without spin, by our plane-wave PAW DFT code. That relaxed each cell's atoms again at its volume, to 0.003 eV/Å, and found its force constants by perturbation theory, at 500 eV and the k-point (¼, ¼, ¼). They were interpolated to 4×4×4 wavevectors, with the long-ranged forces of the Born charges. Those forces are left out in cells 1, 3, 4, 5 and 6, where the filled and empty levels at that k-point, which may be a defect's, lie within 0.5 eV, and the levels there are smeared by 0.05 eV. A mode's diffusivity sums its couplings to the others by the heat flux, and we gave that sum's delta function a Gaussian's standard deviation of 1.9 to 2.1 meV, which is four spacings of the lower half of the modes. The modes have Bose–Einstein statistics, and the structure is frozen at every temperature. Anharmonicity, the long free paths of sound waves, any electrons' heat and a film's interfaces are left out.", "known_error": "It failed its check, and can read far too low. For 17 films of silicon nitride, silicon and carbon at room temperature, it gave a median 0.7 of the measured value, and 0.4 to 1.0 for eight in ten. It told them apart no better than one constant does. Hydrogenated silicon came out at a third of the measured value, and a bulk diamond-like carbon at under a tenth. Three carbon films read 0.8 to 1.5 at room temperature, and 0.4 to 0.9 at 100 K.", "numerical_tests": "In tests on ten networks' cells, more k-points moved the value at 300 K by 1% or less, and the Born charges' forces by up to 3%. Twice the atoms raised silicon's by 11%. VASP's force constants, with our own sum, agreed within about 1% in one cell.", "cautions": ["Some of these results are doubtful; see the notes after them."], "at_300_k_w_per_m_k": 1.11, "its_standard_error_over_the_cells": 0.02, "by_cell_at_300_k_w_per_m_k": {"1": 1.1, "2": 1.15, "3": 1.15, "4": 1.1, "5": 1.13, "6": 1.05}, "thermal_diffusivity_at_300_k_mm2_per_s": 0.509, "by_temperature_w_per_m_k": {"100 K": 0.381, "150 K": 0.624, "200 K": 0.828, "250 K": 0.989, "300 K": 1.11, "400 K": 1.28, "500 K": 1.38, "600 K": 1.45}, "notes_on_the_results": {"cautions": ["In every cell, halving or doubling the Gaussian changes the value at 100 K by 15 to 23%."]}}, "minimum_thermal_conductivity": {"method": "Cahill and Pohl's formula, for comparison, with the speeds of sound from Voigt's averages of VASP's r²SCAN+rVV10 elastic constants. For those a learned potential proposed how the ions follow a strain.", "known_error": "For 17 films, the value at 300 K was a median 0.75 of the measured one, and 0.55 to 1.5 for eight in ten. It told them apart no better than one constant does.", "longitudinal_and_transverse_speeds_km_per_s": [10.2, 6.17], "at_300_k_w_per_m_k": 1.8, "at_high_temperature_w_per_m_k": 3.0}, "thermodynamics": {"method": "Our harmonic sums over the same r²SCAN+rVV10 modes of our DFT code, at constant volume.", "known_error": "They weren't checked against measurements. They leave out anharmonicity, expansion, the glass transition and the configurational entropy.", "heat_capacity_j_per_g_k": {"100 K": 0.205, "150 K": 0.425, "200 K": 0.662, "250 K": 0.889, "300 K": 1.09, "400 K": 1.41, "500 K": 1.64, "600 K": 1.79}, "vibrational_entropy_at_300_k_j_per_k_and_mole_of_atoms": 7.52, "zero_point_energy_mev_per_atom": 148.0}, "vibrations": {"method": "Our sums over the same harmonic r²SCAN+rVV10 modes and Allen–Feldman diffusivities of our DFT code, with the cells pooled. A participation ratio is 1 where all atoms share a mode's energy equally.", "known_error": "They weren't checked against measurements. In four cells of various glasses, VASP's wavenumbers agreed within about 5 cm⁻¹ (root mean square). So small a cell describes the lowest band poorly, and overstates a localised mode's participation ratio.", "columns": ["per cent of the modes", "their mean diffusivity in mm²/s", "per cent of the conductivity at 300 K", "their mean participation ratio at Γ", "per cent of the infrared intensity at Γ, by the Born charges of cell 2"], "by_wavenumber_per_cm": {"0 to 200": [4.9, 1.274, 26.0, 0.28, 0.9], "200 to 400": [15.7, 0.646, 36.8, 0.38, 4.8], "400 to 600": [20.3, 0.426, 23.8, 0.41, 6.6], "600 to 800": [19.3, 0.269, 9.8, 0.37, 14.9], "800 to 1000": [17.4, 0.149, 3.0, 0.26, 22.5], "1000 to 1200": [12.3, 0.072, 0.6, 0.15, 37.1], "1200 to 1400": [3.5, 0.021, 0.0, 0.06, 5.8], "1400 to 1600": [1.2, 0.004, 0.0, 0.03, 3.4], "1800 to 2000": [0.2, 0.0, 0.0, 0.01, 0.0], "2000 to 2200": [0.2, 0.0, 0.0, 0.01, 0.8], "2400 to 2600": [0.6, 0.0, 0.0, 0.01, 1.5], "2600 to 2800": [0.9, 0.001, 0.0, 0.01, 0.6], "2800 to 3000": [1.5, 0.001, 0.0, 0.01, 0.5], "3000 to 3200": [1.8, 0.001, 0.0, 0.01, 0.3]}}, "run_times": ["r²SCAN+rVV10 relaxation, perturbation theory and Allen–Feldman sums in our DFT code, 5 runs (113 to 115 atoms): 347 to 476 s each on 16 vCPUs (AMD EPYC).", "r²SCAN+rVV10 relaxation, perturbation theory with a field and Allen–Feldman sums in our DFT code (113 atoms): 497 s on 16 vCPUs (AMD EPYC)."]}